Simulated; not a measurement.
{"formula": "TaNi6Zn5", "space_group": "Cmmm", "property": "optical response and colour of a metal", "method": {"name": "r²SCAN", "program": "dft", "known_error": "In our tests on 21 metals, its reflectance near 633 nm missed the measured one by 4 percentage points in the median, but by 19 to 28 in copper, TiN and AuAl₂, and in an earlier test by 38 in VN."}, "notes": ["The spectrum is that of independent particles, without local fields or spin–orbit coupling. The free electrons' damping isn't calculated, but taken as 0.1 eV. The transitions between bands are smeared by 0.1 eV, and their lifetimes, which would smooth peaks and dips, are left out.", "A reflectance is a flat surface's at normal incidence, and the colour is that of its mirror reflection in daylight. They and ε are means over polarisations. The film is free-standing and has that mean ε, and the sunlight is AM1.5G. The sphere is far smaller than the wavelength, and a value for a range is a mean over photon energy.", "The lowest plasmon is taken as the first energy at which ε₁ rises through zero with an ε₂ under 2, or under 5 if that zero is sharp. The strongest peak of energy loss can lie far higher. Over 8 eV ε₁ often grazes zero, so the plasmon can be many eV wide, and another zero could have counted. Its energy hasn't been tested against measurement."], "structure": {"cell": {"a": 3.835, "b": 11.238, "c": 6.708}, "sites": [["Ta", "2a", 0, 0, 0], ["Ni", "4l", 0, 0.5, 0.2464], ["Ni", "8n", 0, 0.1669, 0.2548], ["Zn", "2d", 0, 0, 0.5], ["Zn", "4i", 0, 0.3266, 0], ["Zn", "4j", 0, 0.3367, 0.5]], "relaxed_in": "r²SCAN", "starting_structure": "a calculated one from the Alexandria database"}, "values": {"unscreened_plasma_energy_of_free_electrons_eV": 3.55, "least_unscreened_plasma_energy_over_polarisations_eV": 2.04, "polarisation_of_plasmon_and_onset": "along c", "lowest_plasmon_eV": 15.28, "interband_onset_eV": null, "reflectance_percent": {"450 nm": 55, "550 nm": 61, "633 nm": 62, "650 nm": 62}, "permittivity_at_633_nm": {"ε1": -3.9, "ε2": 32}, "interband_ε2": {"0.5 eV": 45, "0.75 eV": 33, "1 eV": 33, "1.25 eV": 32, "1.5 eV": 36, "2 eV": 31, "3 eV": 15, "5 eV": 8.7}, "plasmonic_quality_−ε1/ε2_at_633_nm": 0.12, "colour_CIELAB": {"L*": 82, "a*": 1, "b*": 4, "C*": 4}, "sunlight_absorbed_by_an_opaque_piece_percent": 40, "daylight_through_a_10_nm_film_percent": 18, "width_of_hyperbolic_range_eV": 0.0, "absorption_of_a_small_sphere_in_water_um2_per_um3": {"400 to 700 nm": 13, "700 to 1350 nm": 3.8}, "mean_interband_ε2_from_800_to_2500_nm": 34}, "ground_state": {"method": "r²SCAN", "program": "dft", "energy_above_hull_meV_per_atom": 35, "magnetic_order": "none"}, "notes_on_the_results": {"notes": ["The free electrons' plasma energy is 3.55 eV (3.6 along a, 2.0 along b and 4.5 along c). The plasmon is given for light polarised along c, where the crystal conducts best. That polarisation's ε₁ first rises through zero at 0.92 eV, but with an ε₂ of 36 that is too damped to count as a plasmon. The lowest zero that is sharp, or has little loss, is the plasmon at 15.28 eV.", "For light polarised along c, the ε₂ of the transitions between bands is already over 1 at 0.3 eV, the lowest energy that is looked at, so no onset is given. A clear window, in which it stays under 1 just above the plasmon, is looked for only where the plasmon lies under 5 eV.", "At 633 nm, by axis, ε is 0.56 + 25i along a, −4.6 + 27i along b and −7.6 + 44i along c. Depending on the polarisation, it reflects 57% along a, 61% along b and 68% along c, a contrast of 12 points by the unrounded values.", "The absorption of a small sphere of it in water has no strong, clear peak between 0.5 and 5 eV, but rises to 61 μm² per μm³ by 5 eV. The sphere's plasmon needs ε₁ near −3.5 and a small ε₂.", "From 0.41 eV to 1.01 eV, ε₁ is negative for one polarisation and positive for another, and that is the widest of several such stretches. But to count as hyperbolic it has to be larger in size than ε₂ in both, and no such range is 0.05 eV wide. Within that stretch it comes nearest at 0.67 eV, where ε is −12 + 36i along a, 20 + 36i along b and −25 + 43i along c."]}, "run_times": {"this_property": ["r²SCAN single point with independent-particle optics (12 atoms, 432 k-points, 216-point k-mesh for the optics, 174 bands, k·p interpolation between the k-points): 99 s on 4 vCPUs (AMD EPYC)."]}}